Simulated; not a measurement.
{"formula": "MgHfPd6", "space_group": "P4/mmm", "property": "electric field gradients and quadrupole couplings", "method": {"name": "r²SCAN", "program": "our DFT code", "known_error": "In our tests on 74 crystals, 83 quadrupole couplings of various elements lay typically 10% from the measured ones, and within 25% four times in five, though small ones can be far off."}, "notes": ["The gradients are for atoms at rest. Vzz is the tensor's principal value of largest size. A coupling is the size of eQVzz/h, for the isotope's tabulated quadrupole moment Q (Stone, IAEA, INDC(NDS)-0833, 2021). A site's number counts its element's sites in the structure's order.", "Spin–orbit coupling is left out, which can move the gradients at and beside Hf. In our tests it moved some heavy elements' by next to nothing, and Bi's in Bi₂Se₃ by over half."], "caution": "Some of these results are doubtful; see the notes after them.", "structure": {"cell": {"a": 3.971, "c": 7.875}, "sites": [["Mg", "1a", 0, 0, 0], ["Hf", "1b", 0, 0, 0.5], ["Pd", "1c", 0.5, 0.5, 0], ["Pd", "1d", 0.5, 0.5, 0.5], ["Pd", "4i", 0, 0.5, 0.251]], "relaxed_in": "r²SCAN", "starting_structure": "a calculated one from the Alexandria database"}, "values": {"sites": {"Mg": {"Vzz_1e21_V_per_m2": 0.15, "asymmetry": 0.0, "Vzz_axis": "along c", "isotope": "25Mg", "quadrupole_coupling_size_MHz": 0.73, "highest_NQR_line_MHz": 0.219}, "Hf": {"Vzz_1e21_V_per_m2": -1.46, "asymmetry": 0.0, "isotope": "177Hf", "quadrupole_coupling_size_MHz": 119, "highest_NQR_line_MHz": 25.5}, "Pd1": {"Vzz_1e21_V_per_m2": -3.34, "asymmetry": 0.0, "isotope": "105Pd", "quadrupole_coupling_size_MHz": 53.3, "highest_NQR_line_MHz": 16.0}, "Pd2": {"Vzz_1e21_V_per_m2": -9.2, "asymmetry": 0.0, "isotope": "105Pd", "quadrupole_coupling_size_MHz": 147, "highest_NQR_line_MHz": 44.1}, "Pd3": {"Vzz_1e21_V_per_m2": -6.51, "asymmetry": 0.05, "isotope": "105Pd", "quadrupole_coupling_size_MHz": 104, "highest_NQR_line_MHz": 31.1}}}, "ground_state": {"method": "r²SCAN", "program": "our DFT code", "energy_above_hull_meV_per_atom": 0, "magnetic_order": "none"}, "notes_on_the_results": {"notes": ["The gradient at Pd1, Pd2 and Pd3 is what is left of large parts that cancel. In our repeats of gradients over 0.3 × 10²¹ V/m² that passed our other checks, our DFT code's and VASP's sizes differed by over a quarter at 3 of 36 sites of Pd and 12 of 55 of Pt.", "At Hf, Pd1, Pd2 and Pd3, a coarser mesh of k-points may change the gradient by up to a quarter, or by 0.04 × 10²¹ V/m² where it is small."]}, "run_times": {"this_property": ["Our DFT code, r²SCAN single point with electric field gradients (8 atoms, 3,150 k-points): 24 s on 16 vCPUs (AMD EPYC).", "Our DFT code, r²SCAN single point with electric field gradients (8 atoms, 1,536 k-points): 39 s on 4 vCPUs (AMD EPYC).", "Together these used 9.0 vCPU-minutes."]}}